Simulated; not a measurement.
{"formula": "Ag2CdSiSe3S", "space_group": "Cm", "property": "Pockels effect", "method": {"name": "r²SCAN perturbation theory for χ⁽²⁾, the Raman tensors and the Born charges, and r²SCAN+rVV10 finite displacements for the vibrations at Γ, in a clamped cell at 0 K and at low optical frequency", "program": "The DFT code, with our own scripts for combining those by Veithen, Gonze and Ghosez's formula", "known_error": "In our tests on three crystals whose gaps in r²SCAN are under 1.5 eV, CdSe's r was 0.9 times the measured one, GaAs's 1.4 times, and CuCl's had the wrong sign."}, "notes": ["r is in Voigt's notation, with x along a, y along b and z normal to both. Symmetry gives the entries that aren't listed, and all change sign in the inverted crystal.", "Each largest value is over all polarisations of the light and directions of the field. The field's sense, which isn't given, is the one that makes r positive, and its parts' signs follow that.", "A field E changes the refractive index n by −n³rE/2.", "The electrons' and the ions' parts are given for the six largest entries only.", "The remaining notes are on the crystal's structure and ground state.", "r²SCAN+rVV10 puts Cu's and Ag's filled d levels too high, so such a compound's gap is typically 0.6 to 1.1 eV too narrow, and can close."], "values": {"largest_r_pm_per_V": 4.45, "largest_n3r_pm_per_V": 80.3, "largest_n3r_over_the_permittivity_along_the_field_pm_per_V": 8.13, "of_the_largest_r": {"light_polarised": "at θ = 53° from z and φ = 0° from x", "field": "at θ = 58° from z and φ = 0° from x", "electrons_part_pm_per_V": 3.01, "ions_part_pm_per_V": 1.44, "clamped_permittivity_along_the_field": 9.92, "vibrations_that_give_most": [{"frequency_cm-1": 123, "part_pm_per_V": 0.7, "kinetic_energy": "44% on Ag and 43% on Se"}, {"frequency_cm-1": 135, "part_pm_per_V": 0.28, "kinetic_energy": "45% on Se, 37% on Ag and 11% on Cd"}, {"frequency_cm-1": 60, "part_pm_per_V": 0.26, "kinetic_energy": "84% on Ag"}]}, "r_pm_per_V": {"r51": 2.62, "r13": 2.35, "r23": -2.32, "r42": -2.28, "r11": 1.43, "r31": 1.0, "r53": 0.87, "r62": 0.53, "r33": -0.04, "r21": -0.02}, "electrons_parts_pm_per_V": {"r51": 1.15, "r13": 1.2, "r23": -1.3, "r42": -1.3, "r11": 1.33, "r31": 1.11}, "ions_parts_pm_per_V": {"r51": 1.47, "r13": 1.15, "r23": -1.02, "r42": -0.98, "r11": 0.1, "r31": -0.11}, "refractive_indices_for_light_polarised": {"at θ = 70° from z and φ = 180° from x": 2.573, "along b": 2.63, "at θ = 20° from z and φ = 0° from x": 2.643}}, "structure": {"cell": {"a": 8.05, "b": 8.149, "c": 7.134, "beta": 123.69}, "sites": [["Ag", "4b", 0, 0.2303, 0], ["Cd", "2a", 0.5122, 0, 0.4839], ["Si", "2a", 1.0114, 0, 0.4836], ["Se", "2a", 0.6703, 0, 0.2408], ["Se", "4b", 0.1157, 0.2221, 0.7178], ["S", "2a", 0.1257, 0, 0.2758]], "relaxed_in": "r²SCAN+rVV10", "starting_structure": "a calculated one from the Open Quantum Materials Database"}, "ground_state": {"method": "r²SCAN+rVV10", "program": "dft", "energy_above_hull_meV_per_atom": 43, "magnetic_order": "none"}, "notes_on_the_results": {"notes": ["The electrons' response keeps r²SCAN's own gap, which is about 0.9 eV on its k-mesh, though a mesh can miss the band edges. The cell is clamped, as above its acoustic resonances, so the part that a piezoelectric strain adds is left out.", "The product n³r is largest for about the same light and field as r.", "The ratio of n³r to the clamped permittivity along the field is largest for about the same light and field as r."]}, "run_times": {"this_property": ["r²SCAN DFPT Raman tensors and χ⁽²⁾ with their ground state (8 atoms, 4×4×4 k-mesh, 448-point k-mesh for the density and further k-points of its own for the field's response): 13 min on 16 vCPUs (AMD EPYC).", "r²SCAN+rVV10 finite-difference Γ-point phonons with their ground state (8 atoms, 128 k-points): 1.9 min on 16 vCPUs (AMD EPYC).", "r²SCAN DFPT permittivity and Born charges with their ground state (8 atoms, 128 k-points, 432-point k-mesh for the density and further k-points of its own for the field's response): 2.3 min on 16 vCPUs (AMD EPYC).", "Together these used 4.6 vCPU-hours."]}}